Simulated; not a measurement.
{"fragment": "CH2CCH", "formula": "C3H3", "face": "Ru(10-11)", "about": "Part of a network of reactions for the thermal atomic layer deposition of Ru on itself. The slab was cut from the crystal at rev-vdW-DF2's lattice (a = 2.711, c = 4.276 Å), and is 6.5 Å thick, with its lowest 50% of atoms held. In rev-vdW-DF2 its surface energy is 10% above that of the lowest face that was tried, (0001). In rev-vdW-DF2's tests of this slab with Cl, CO and an adatom, a finer k-mesh than the energies' moved an energy of adsorption by up to 0.02 eV (1.0%), a wider cell (where the site was the same) by 0.008 eV (0.4%), and more held layers by 0.09 eV (4.8%), where the percentages are of those energies' mean size.", "method": "Plane-wave PAW DFT. rev-vdW-DF2 made the structures and vibrations, from starts that learned potentials proposed, and r²SCAN+rVV10, optB88-vdW and RPBE are single points on those structures. optB88-vdW is close kin to rev-vdW-DF2, so their agreement shows little, and RPBE has no dispersion, so it binds large fragments too weakly. A star marks what is adsorbed. Each fragment is alone in its cell on a clean face, where a film that grows is crowded and rough. Energies are electronic, with no zero-point energy unless they say so. The slab is Ru56, with its lowest 28 atoms held, in a cell of 0.93 nm² by 22.5 Å, with a dipole correction. Its k-mesh is 2×2 shifted for structures and 3×3 for energies, which are extrapolated from a Gaussian smearing of 0.2 eV. Each energy had a search for lower electronic states. rev-vdW-DF2's also tested for a magnet, and the other methods have spin only where it found one. Free molecules and solids were relaxed in rev-vdW-DF2 too, in cells and meshes of their own, and each method has one cutoff for them and the slab. Atoms count as bonded within 1.22 times the sum of their covalent radii plus 0.1 Å, and hollows of different stacking aren't told apart. Wavenumbers are with the slab held still, so by the reduced mass the stretch of a bond to one of its atoms is too low, by up to about half where that atom is much the lighter.", "search": "The learned potential PET-MAD relaxed 112 starts, which were made by docking it at random sites. It then tried 64 changes to the lowest. Another learned potential relaxed 144 more starts. DFT relaxed 5 of the proposed structures.", "known_errors": ["Against 9 binding energies of H, O and small molecules on Ru, Rh and Ir, derived from measurements, the mean absolute error was 0.33 eV (29% of the mean size) in rev-vdW-DF2, 0.49 (43%) in r²SCAN+rVV10, 0.33 (29%) in optB88-vdW and 0.29 (25%) in RPBE. In rev-vdW-DF2, all of them were too strong. RPBE's error is mostly that of NH₃ and two alkanes, which it binds too weakly or not at all. In rev-vdW-DF2, 7 differences between them of over 0.2 eV (0.61 on average) were 25% off, and 100% had the right sign. So rev-vdW-DF2 missed our pass mark (0.2 eV and 25%, with differences under 50% off and 85% right in sign). Trends between faces are barely tested. No measured case had a halogen, a precursor or a large ligand, or was on Mo or a compound.", "A random 75 early fragments were searched again, about three times as hard and from another seed. In rev-vdW-DF2 that found a state over 0.1 eV lower (3% of a mean formation energy) in 6 of them, by at most 0.8 eV. The larger ones among them had had about 50 to 65 starts on PET-MAD, where later ones have 112."], "formation_energy_eV": {"reaction": "3 CH4(g) → CH2CCH* + 4.5 H2(g)", "rev-vdW-DF2": 1.94, "r²SCAN+rVV10": 2.16, "optB88-vdW": 2.09, "RPBE": 3.21, "range": "1.27 eV, 54% of their mean size (0.22 eV without RPBE)", "signs": "agree"}, "in_rev-vdW-DF2": {"bonded": "C to 2 Ru (×3)", "bonds_to_the_slab_Å": {"C1–Ru(s)": [2.09, 2.1], "C3–Ru(s)": [2.05, 2.17], "C4–Ru(s)": [2.2, 2.48]}, "own_bonds_Å": {"C1–H2": 1.1, "C1–C3": 1.42, "C3–C4": 1.44, "C4–H5": 1.14, "C4–H6": 1.1}, "bader_charge_e": -0.66, "bader_charges_e": {"C1": -0.33, "H2": 0.06, "C3": -0.26, "C4": -0.2, "H5": 0.0, "H6": 0.06}, "work_function_eV": {"clean": 5.2, "with_it": 4.75}, "d_band_centre_of_the_bonded_atoms_when_clean_eV": -1.38, "largest_move_of_a_slab_atom_Å": 0.1, "wavenumbers_cm-1": "179 227 317 348 403 453 562 631 657 874 921 971 1034 1289 1393 2568 2947 3002", "poses_and_their_eV_above_it_on_the_structures_mesh": [["C to 2 Ru (×3)", 0.0], ["C to 2 Ru (×2); C to 1 Ru", 0.05], ["C to 3 Ru (×2); C to 1 Ru", 0.16]], "structure_Å": "C1 0.00 0.00 1.44; H2 -0.47 0.08 2.44; C3 1.41 -0.07 1.27; C4 2.53 0.67 1.76; H5 3.48 0.08 1.99; H6 2.42 1.48 2.50; Ru(s) -0.74 1.42 0.08; Ru(s) -0.76 -1.40 0.08; Ru(s) 1.96 1.37 -0.25; Ru(s) 1.91 -1.35 -0.26; Ru(s) 4.19 0.00 0.05"}, "run_times": ["a search for a fragment's poses with the learned potential PET-MAD (62 atoms): 305 s on 16 vCPUs (Intel Xeon).", "relaxations with a learned potential, and not DFT (62 atoms): 14 s on one shared H100.", "rev-vdW-DF2 relaxation of a slab, 6 runs (56 to 62 atoms): 27 to 150 s each on 16 vCPUs (AMD EPYC, Intel Xeon).", "rev-vdW-DF2 single point on a slab, with a search for lower electronic states, 4 runs (56 to 62 atoms): 19 to 520 s each on 16 vCPUs (AMD EPYC, Intel Xeon).", "r²SCAN+rVV10 single point on a slab, with a search for lower electronic states, 2 runs (56 to 62 atoms): 117 to 134 s each on 16 vCPUs (AMD EPYC).", "optB88-vdW single point on a slab, with a search for lower electronic states, 2 runs (56 to 62 atoms): 39 to 45 s each on 16 vCPUs (AMD EPYC).", "RPBE single point on a slab, with a search for lower electronic states, 2 runs (56 to 62 atoms): 65 to 94 s each on 16 vCPUs (Intel Xeon).", "rev-vdW-DF2 force constants of an adsorbate by finite differences in the DFT code (62 atoms): 394 s on 16 vCPUs (AMD EPYC)."]}